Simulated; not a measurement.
{"formula": "Mg5Au3In", "space_group": "P6_3/mcm", "property": "orbital make-up of the electronic states", "method": {"name": "r²SCAN, with Löwdin's projections of the states", "program": "our DFT code", "known_error": "In our tests on 61 crystals, our DFT code and VASP agreed within 0.05 eV on a centre and 1 point on a share nine times in ten, but another choice of orbitals often changes a share by 10 to 60% of itself, and typically moves a centre by 0.1 eV, or by 0.3 for an early metal's d and 0.7 for a metal's p."}, "notes": ["Our DFT code projects the states on free atoms' orbitals, made orthogonal by Löwdin's method, and our own script averages over energy, so counts and shares are approximate.", "A shell's centre is the mean energy of the middle 80% of its filled states, over all its element's atoms, and its marks are the means around their 10% and 90% points. Its count includes its share of the bonds, so a formally empty shell has one too.", "Energies are from the Fermi level, and states are counted down to −12 eV, or −17 for In 5s and In 5p. A shell may have gaps between its marks, so its centre is a mean and needn't be a level. Weight in a distant band can pull a mark far out, and the centre too.", "Densities of states are of both spins, and are converged to about 5%, except beside narrow peaks and in dips. Those at the Fermi level are averaged over about 0.1 eV, so beside a steep edge they take in its tail.", "These states are calculated without spin–orbit coupling, which would split Au 5d and In 5p."], "caution": "Some of these results are doubtful; see the notes after them.", "values": {"filled_shells": {"Au 5d": {"electrons_per_atom": 9.8, "centre_eV": -5.16, "lower_mark_eV": -5.8, "upper_mark_eV": -4.4}, "In 5s": {"electrons_per_atom": 1.4, "centre_eV": -5.97, "lower_mark_eV": -9.3, "upper_mark_eV": -1.5}, "In 5p": {"electrons_per_atom": 3.0, "centre_eV": -3.65, "lower_mark_eV": -7.5, "upper_mark_eV": -0.7}}, "states_at_the_fermi_level_per_eV_per_atom": 0.24, "mean_states_per_eV_per_atom_in_ranges_from_the_fermi_level": {"−1.5 to 0 eV": 0.29, "−0.3 to 0 eV": 0.26, "0 to 0.3 eV": 0.3, "0 to 1.5 eV": 0.29}, "shares_at_the_fermi_level_percent": {"In 5p": 12, "Au 5d": 5, "In 5s": 4, "the rest": 79}, "states_at_the_fermi_level_per_eV_per_atom_of_its_element": {"Au 5d": 0.033, "In 5s": 0.089, "In 5p": 0.26}}, "structure": {"cell": {"a": 8.155, "c": 5.927}, "sites": [["Mg", "4d", "1/3", "2/3", 0], ["Mg", "6g", 0.3299, 0, 0.25], ["Au", "6g", 0.6567, 0, 0.25], ["In", "2b", 0, 0, 0]], "relaxed_in": "r²SCAN", "starting_structure": "a calculated one from the Alexandria database"}, "ground_state": {"method": "r²SCAN", "program": "our DFT code", "energy_above_hull_meV_per_atom": 45, "magnetic_order": "none"}, "notes_on_the_results": {"notes": ["Within 1.5 eV of the Fermi level the density of states, per eV and atom and averaged over about 0.1 eV, is highest (0.34) at −0.90 eV. Within 1.5 eV of the Fermi level it is lowest (0.24) at −0.05 eV.", "The rest of the states lies in shells that aren't named, such as most elements' outer s, or in no orbital, as between the atoms. At the Fermi level it is so large that the named shells are a poor description. Most metals' empty p shells aren't projected on, so their neighbours' counts and shares take in part of that weight."]}, "run_times": {"this_property": ["Our DFT code, r²SCAN single point with density of states (18 atoms, 150 k-points, 1,100-point k-mesh for the density of states): 26 s on 16 vCPUs (Intel Xeon)."]}}